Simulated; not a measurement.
{"formula": "Sc2HfPd", "space_group": "P4/mmm", "property": "plasma frequency and Fermi velocity", "method": {"name": "r²SCAN", "program": "The DFT code and BoltzTraP2 26.3.1", "known_error": "In our tests on 28 metals, its plasma frequencies missed the measured ones by 13% in the median and were mostly too high, most of all in the magnets Fe and FeSn, at 1.7 and 2.6 times the measured."}, "notes": ["BoltzTraP2 interpolated the bands from 302 irreducible k-points. The sums over the Fermi surface are at 300 K, without spin–orbit coupling. The plasma frequency is Drude's, unscreened. All electrons are taken to have one mean free path λ, which isn't calculated. Correlations that make electrons heavier are left out.", "These are the figures of the magnetic order that is given, and can change much with that order."], "caution": "The crystal's structure or ground state is in some doubt; see the notes after the results.", "structure": {"cell": {"a": 3.293, "c": 7.534}, "sites": [["Sc", "2g", 0, 0, 0.2844], ["Hf", "1c", 0.5, 0.5, 0], ["Pd", "1d", 0.5, 0.5, 0.5]], "relaxed_in": "r²SCAN", "starting_structure": "a calculated one from the Alexandria database"}, "values": {"plasma_frequency_eV": 3.35, "rms_fermi_velocity_1e5_m_per_s": 3.3, "resistivity_times_mean_free_path_1e-16_ohm_m2": 15.7, "lowest_plasma_frequency_eV": 2.2, "highest_plasma_frequency_eV": 3.8, "resistivity_times_mean_free_path_along_best_axis_1e-16_ohm_m2": 12.4, "resistivity_times_mean_free_path_along_worst_axis_1e-16_ohm_m2": 33.5}, "ground_state": {"method": "r²SCAN", "program": "dft", "energy_above_hull_meV_per_atom": 96, "magnetic_order": "antiferromagnetic"}, "notes_on_the_results": {"notes": ["The plasma frequency is 3.80 eV in the ab plane and 2.20 along c, with a root mean square of 3.35. On their own k-mesh, these sums have 0.81 states per eV and atom at the Fermi level.", "The resistivity times λ is 12.4 × 10⁻¹⁶ Ω m² in the ab plane and 33.5 along c, with a harmonic mean of 15.7.", "The remaining notes are on the crystal's structure and ground state.", "Only some starts reach its moments, and DFT often gives such a metal moments that the real one lacks, so this one's may not be real."]}, "run_times": {"this_property": ["r²SCAN single point with band energies, 5 runs (8 atoms, 1,200 k-points, spin-polarised): from 24 s (bands at 60 k-points) to 45 s (bands at 320 k-points) on 16 vCPUs (AMD EPYC), summing to 2.8 min.", "BoltzTraP2, band interpolation and Boltzmann transport, 3 runs (8 atoms, 14 bands): from 4 s (60 irreducible k-points) to 6 s (302 irreducible k-points) on 4 vCPUs (Intel Xeon), summing to 15 s.", "Together these used 45 vCPU-minutes."]}}